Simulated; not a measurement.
{"formula": "CeTeSe", "space_group": "Immm", "property": "a calculation that gave no result", "of": {"calculation": "magnetocrystalline anisotropy", "settings": {"functional": "r2SCAN", "self-consistent": false}}, "method": {"name": "magnetocrystalline anisotropy, for the crystal as relaxed in r²SCAN+rVV10", "program": "dft"}, "notes": ["The remaining notes are on the crystal's structure and ground state.", "r²SCAN leaves the 4f electron of trivalent Ce at the Fermi level, which can make an insulator a metal. A partly filled 4f shell has several states in r²SCAN, and a calculation can end in one that is up to 0.1 eV per atom above the lowest.", "r²SCAN+rVV10 can give a metal moments that are too large, or that the real one lacks, and can choose the wrong order."], "caution": "The crystal's structure or ground state is in some doubt; see the notes after the results.", "structure": {"cell": {"a": 4.316, "b": 5.894, "c": 13.888}, "sites": [["Ce", "4i", 0, 0, 0.3488], ["Te", "4g", 0, 0.2495, 0], ["Se", "4j", 0.5, 0, 0.2098]], "relaxed_in": "r²SCAN+rVV10", "starting_structure": "a calculated one, made by putting other elements into a structure from the Materials Project or the Crystallography Open Database and relaxing it with the learned potential PET-OMat"}, "ground_state": {"method": "r²SCAN+rVV10", "program": "dft", "energy_above_hull_meV_per_atom": 0, "magnetic_order": "ferromagnetic", "kind_of_order_is_decided_in_this_method": false}, "notes_on_the_results": {"notes": ["The anisotropy is not settled, since the spins' response to spin–orbit coupling could not be solved.", "The remaining notes are on the crystal's structure and ground state.", "The magnetic order is undecided, since an order that lay near or below parallel spins in rougher runs has no final run on this structure."]}, "run_times": {"this_calculation": ["r²SCAN single point with force-theorem magnetic anisotropy, stopped by an error (12 atoms, 135 k-points, spin-polarised): 3.5 min on 16 vCPUs (Intel Xeon)."]}}